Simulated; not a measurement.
{"formula": "Tl2AgVS4", "space_group": "C2/c", "property": "relaxed structure and formation energy", "method": {"name": "r²SCAN+rVV10", "program": "our DFT code"}, "notes": ["The values with spin–orbit coupling rest on a further run, with no atom moved. All the others leave it out. In our tests on six compounds, our DFT code and VASP differed by 0.01 eV per atom on average in the coupling's effect on the formation energy.", "The hull is built from a list of measured and predicted phases of these elements, in the same method. Most of those were relaxed by a learned potential and then loosely by DFT, which in a few left the potential's cell as it was.", "In our tests the cohesive energies of 22 transition metals missed by 0.4 eV per atom on average, and a compound carries its elements' errors in proportion.", "Without spin–orbit coupling, which lowers free atoms of Tl, Pb, Bi and Po, the cohesive energy is too high.", "A label such as S1 counts that element's sites, in the structure's order.", "The formation energy is relative to hcp Tl, fcc Ag, bcc V and orthorhombic S₈.", "Our list of phases has no other structure of this formula, so none was compared.", "r²SCAN+rVV10 puts Cu's and Ag's filled d levels too high, so such a compound's gap is typically 0.6 to 1.1 eV too narrow, and can close."], "structure": {"cell": {"a": 12.939, "b": 5.785, "c": 12.011, "beta": 116.45}, "sites": [["Tl", "8f", 0.1918, 0.0998, 0.1054], ["Ag", "4e", 0, 0.4137, 0.25], ["V", "4e", 0, 0.9132, 0.25], ["S", "8f", 0.0265, 0.2862, 0.6124], ["S", "8f", 0.1558, 0.1137, 0.3508]], "relaxed_in": "r²SCAN+rVV10", "before_relaxation": {"source": "a guess, made by putting other elements into another crystal's structure, and relaxing or resizing it with learned potentials", "space_group": "C2/c", "cell": {"a": 13.613, "b": 5.737, "c": 12.689, "beta": 122.12}, "sites": [["Tl", "8f", 0.1838, 0.1136, 0.1099], ["Ag", "4e", 0, 0.3849, 0.25], ["V", "4e", 0, 0.8845, 0.25], ["S", "8f", 0.0321, 0.3158, 0.6263], ["S", "8f", 0.1563, 0.0851, 0.3673]]}}, "values": {"formation_energy_eV_per_atom": -0.655, "energy_above_hull_meV_per_atom": 0, "cohesive_energy_eV_per_atom": 3.79, "band_gap_eV": 1.3, "gap_is_direct": false, "least_direct_gap_eV": 1.42, "density_g_per_cm3": 5.74, "volume_Å3_per_atom": 25.15, "magnetic_order": "none", "formation_energy_with_spin_orbit_eV_per_atom": -0.615, "band_gap_with_spin_orbit_eV": 1.28, "least_direct_gap_with_spin_orbit_eV": 1.39, "dimensions_of_bonding": 3, "is_polar": false, "nearest_neighbours_Å": {"V–S": 2.16, "Ag–S": 2.52, "Tl–S": 3.07}, "neighbours": {"Tl": "6 S at 3.07 to 3.48 Å and 1 Ag at 3.73 Å [1 more S at 3.77 Å]", "Ag": "4 S at 2.52 Å, 2 V at 2.89 and 2.90 Å and 2 Tl at 3.73 Å [AgS₄ tetrahedron, angles 93 to 118°]", "V": "4 S (2 at 2.16 and 2 at 2.17 Å) and 2 Ag at 2.89 and 2.90 Å [VS₄ tetrahedron, angles 106 to 116°]", "S1": "1 V at 2.16 Å, 1 Ag at 2.52 Å (V–S–Ag 76°) and 2 Tl at 3.07 and 3.12 Å", "S2": "1 V at 2.17 Å, 1 Ag at 2.52 Å (V–S–Ag 76°) and 4 Tl at 3.14 to 3.48 Å"}, "shortest_distances_of_other_pairs_Å": {"Tl–V": 3.77, "Tl–Tl": 3.89}, "lowest_mixture_of_other_formulas": [{"formula": "Tl3VS4", "space_group": "I-43m", "share_of_atoms": 0.667, "formation_energy_eV_per_atom": -0.722, "structure_is_from": "the Materials Project"}, {"formula": "Ag3VS4", "space_group": "Pmn2_1", "share_of_atoms": 0.333, "formation_energy_eV_per_atom": -0.471, "structure_is_from": "our own calculations"}], "energy_above_that_mixture_meV_per_atom": -16}, "notes_on_the_results": {"notes": ["DFT reaches this structure both by itself and after a learned potential has taken the relaxation's first steps. No distortion of lower symmetry was looked for, except any that an order of spins or orbitals brings, so the crystal may be unstable against one.", "Through its 6 S, Tl shares edges with 5 Tl and 2 V, and corners with 4 Tl (Tl–S–Tl 116 to 151°), 6 Ag and 2 V. Through its 4 S, Ag shares edges with 2 V, and corners with 12 Tl. Through its 4 S, V shares edges with 4 Tl and 2 Ag, and corners with 4 Tl.", "No moments survive from a start with parallel spins.", "The band gap is indirect, from a point near k = (0, 0.4, 0) to a point near k = (0, 0.11, 0). The least direct gap lies at a point near k = (0, 0.34, 0). Here k is in the reciprocal axes of the conventional cell."], "on_the_method": {"known_error": "On compounds with a large volume per atom in our tests, it missed measured formation enthalpies by 0.06 eV per atom and volumes by 1.7% on average. Its competing phases and elements may have used any of our builds. Put on one zero, their energies agreed within 0.13 meV per atom in nine of ten, but about one magnetic run in fifty ended in another state."}}, "run_times": {"relaxation_and_ground_state": ["The learned potential PET-OMat, first guess at the structure, which DFT may not use (16 atoms): 14 s on 4 vCPUs (AMD EPYC).", "Our DFT code, r²SCAN+rVV10 single point, 2 runs (16 atoms, spin-polarised): 5 s (30 k-points) and 15 s (24 k-points) on 16 vCPUs.", "Our DFT code, r²SCAN+rVV10 single point (16 atoms, 25 k-points): 6 s on 4 vCPUs (AMD EPYC).", "Our DFT code, r²SCAN+rVV10 relaxation, 5 runs (16 atoms): from 6 s (25 k-points, 4 steps) to 14 s (30 k-points, 6 steps) on 16 vCPUs, summing to 50 s.", "Our DFT code, r²SCAN+rVV10 single point with band energies, 2 runs (16 atoms, 30 k-points): 14 s (bands at 69 k-points) and 16 s (bands at 46 k-points) on 16 vCPUs (Intel Xeon).", "Our DFT code, r²SCAN+rVV10+SOC single point with band energies (16 atoms, 25 k-points, bands at 14 k-points): 11 s on 16 vCPUs (AMD EPYC).", "Together these used 31 vCPU-minutes."]}}